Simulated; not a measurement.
{"property": "capture of carriers at a defect's level", "host": "monoclinic HfO₂", "formula": "HfO2", "space_group": "P2_1/c", "defect": "Lu on a site of Hf next to Lu on a site of Hf", "symbol": "Lu_Hf–Lu_Hf", "level": "(+1/0)", "series": ["Capture at the levels of Lu_Hf–Lu_Hf in monoclinic HfO₂", "Capture at the (+1/0) level of Lu_Hf in monoclinic HfO₂, alone and with a neighbouring defect"], "method": "Every value is calculated by DFT, and not measured, in our plane-wave PAW DFT code. Each is under its method's name: the screened hybrid HSE06; DD-r²SCAN, which is r²SCAN with a share of 1/ε∞ = 0.22 of unscreened exact exchange; the middle-range hybrid HISS; or plain r²SCAN, whose gap is too narrow. The cell has 144 sites, on r²SCAN's lattice, with one mean-value k-point and smooth cutoffs centred on 510 eV (HSE06 and HISS) and 540 eV (DD-r²SCAN and r²SCAN). Each charge's start came from a search of many sites, shapes and spins in r²SCAN and HSE06, on an earlier build. HSE06 relaxed those starts. To find two states that a downhill path joins, one charge's structure is then given the other charge and relaxed. Each method relaxed both states at those spins, and followed each along the line through the minima, with closed shells kept unpolarised. Lower electronic states were searched for at both minima's structures, and not at the other points. The points take a looser SCF tolerance than the default, which moved a test's energy by under 0.2 meV. Where the carrier leaves its orbital on the defect, the difference of the two curves is extended as a straight line. Levels have Kumagai and Oba's correction (Phys. Rev. B 89, 195205), and count from that method's own band edges. The ions beyond the cell are added, as a second vibration that a point charge displaces, to the relaxation energies, Huang–Rhys factors, light, barriers and cross-sections. Cross-sections follow Alkauskas, Yan and Van de Walle (Phys. Rev. B 90, 075202), on each method's anharmonic curves. All take HSE06's electron–phonon coupling with the bands within 26 meV of the edge, uncorrected for the cell's charge, and a point charge's Sommerfeld factor at HSE06's harmonic mean mass. That analysis is by our own code. There is no spin–orbit coupling, dispersion term, vibrational entropy or narrowing of the gap by vibrations.", "lab_check": {"result": "This kind missed most of the marks that were set before it was compared with measurements. Only its levels passed. The figures are HSE06's, mostly for Si, Ge and GaN, and no gate oxide or silicon nitride was checked.", "levels": "Passed in HSE06 and DD-r²SCAN, and missed in the other two. 55 of 57 were found, and missed by 0.13 eV on average (10% of the gap), and by up to 0.67. DD-r²SCAN's missed by 0.13, HISS's by 0.18 and r²SCAN's by 0.28. Differences within a host missed by 0.14 eV, which is 90% of their mean size, though those over 0.2 eV had the right sign in 93% of pairs. The only three in oxides (Ga₂O₃ and ZnO) were all about 0.4 eV too shallow (34 to 71% of their depth). HSE06's gaps of GaN and AlN are 8% too narrow, and the other hybrids' 5 to 16% too wide. Oxides' gaps may be further off.", "relaxation_energies": "Missed. 20 were too large by 0.17 eV on average (53% of the measured mean), as an offset and not a factor, and the other hybrids' were larger still. In GaN about 0.07 eV of that comes from how the measured ones are defined. Changes within a host were good to 28%, and those over 0.1 eV had the right sign in 96% of pairs. Ten phonon energies were 37% too low, largely as they leave out the ions beyond the cell.", "light": "Missed. All 16 energies were too low, by 0.45 eV on average (17%; DD-r²SCAN's missed by 12% and HISS's by 11%) and by up to 1.3 in ZnO, though changes over 0.2 eV within a host all had the right sign. Ten widths in GaN were within 11% on average, but their order was unreliable.", "cross_sections": "Missed badly. 30 of 44 got a value. The 16 that release under three times their relaxation energy were off by a median factor of 10, and by up to 10⁵. The other 14 were off by a median factor of about 6,000, and by up to 10¹⁰ or more, nearly all too low, as were all 7 at attractive centres.", "barriers": "Missed. The cross-sections' own had a value for only 11, which missed by 0.02 eV on average, or as much as their size. Of the 16 classical barriers on the curves, 8 were under 0.1 eV, and the rest were 0.12 to 2.3 eV. So a high barrier or a small cross-section here doesn't show that the real capture is slow."}, "known_error": "A random sample, of 69 levels of 25 defects, was repeated in HSE06 in a cell about twice as large, at one k-point. In gaps over 2 eV the levels moved by 0.3% of the gap on average, the relaxation energies by 1.5% of their mean and the barriers by 5% of theirs. In narrower gaps those were 1.3%, 7% and 27%, the last mostly in a few cases. Cross-sections typically moved under twofold, but at worst by over 10⁵ (in Ge). By the later, fuller set of those repeats, about one in nine distances between the minima, and one in seven Huang–Rhys factors, moved by 10% or more. Searching 26 crossings in all coordinates changed their barriers by about 20% of their mean, and lowered 5 by over 0.1 eV. In a small cell, VASP's HSE06 repeated 172 sums of the two relaxation energies to 0.3% of their mean in the wider gaps, and to 0.5% in the narrower. In one more it ended in another electronic state, and was 55% higher. A barrier that rests on an extended curve is rough. Searching 61 defects again, with three times the random moves, found a lower state at 7 of their 183 stable charges (4%).", "definitions": "Q is the mass-weighted distance along the straight line from the higher charge's minimum (x = 0) to the lower's (x = 1). A charge's relaxation energy is its energy at the other's structure above its own minimum. Its phonon energy is from the cell's curvature along Q about that minimum, and its Huang–Rhys factor counts the phonons in its relaxation. A barrier on the curves is the least classical energy at which the two states meet, with the carrier at its band's edge. Tunnelling or a crossing off the line can make a real activation energy far lower, and a repulsive centre's field adds to it. Marcus's is (released − λ)²/4λ, for the mean relaxation energy λ, where the two are within twofold. A capture is inverted if it releases more than the final charge's relaxation energy. Light's energies are vertical ones, between the level and that band's edge. They're given where they lie in the gap and both charges keep the carrier on the defect, and don't show that it glows. A width is at half height, for a Gaussian. It takes one vibration along the line for all those in the cell, and so is narrower than they would give wherever soft and stiff ones both take part. A cross-section is for direct capture by many phonons alone, into one final structure, and is the coefficient over √(3kT/m), with the density-of-states mass. It leaves out capture through excited or hydrogen-like states, other vibrations, Auger capture and light, so a real one can be far larger. The carrier is taken to be in its band, though many oxides trap holes by themselves. A host's atom between the sites, with an empty site beside it, has sometimes just swung aside by about 1 Å, with its bonds whole. A small v is a vacancy.", "notes_with_values_in_HSE06_unless_they_name_another_method": ["In this host HSE06 traps a hole with no defect, about 0.11 eV from its band's edge. So a defect binds one only by as much as its level is deeper than that.", "Some of these results are doubtful; see the notes after them."], "band_gap_eV": {"HSE06": 5.72, "DD-r²SCAN": 6.58, "HISS": 6.58, "r²SCAN": 4.59}, "level_above_valence_band_eV": {"HSE06": 0.47, "DD-r²SCAN": 0.95, "HISS": 0.99, "r²SCAN": -0.06}, "distance_between_the_minima_u½Å": {"HSE06": 3.56, "DD-r²SCAN": 3.63, "HISS": 3.73, "r²SCAN": 2.94}, "longest_move_of_an_atom_Å": {"HSE06": 0.23, "DD-r²SCAN": 0.19, "HISS": 0.19, "r²SCAN": 0.31}, "part_of_each_relaxation_energy_from_ions_beyond_the_cell_eV": 0.28, "states": [{"charge": 1, "net_spin_μB": 1, "structure_in_HSE06": "One O lies between the sites, with 1 O at 1.44 Å, 2 Lu at 2.25 to 2.31 Å and 1 Hf at 2.66 Å. One Lu lies on a 7-fold site of Hf, with 7 O at 2.17 to 2.31 Å. One Lu lies on a 7-fold site of Hf, with 7 O at 2.14 to 2.31 Å. A 3-fold site of O is empty, 1.24 Å from the O, 2.13 Å from the Lu and 2.18 Å from the Lu.", "relaxation_is_a_rough_one_from_an_extended_curve_in": "HSE06, DD-r²SCAN and r²SCAN", "relaxation_energy_eV": {"HSE06": 0.95, "DD-r²SCAN": 1.18, "HISS": 1.32, "r²SCAN": 0.64}, "phonon_energy_meV": {"HSE06": 24, "DD-r²SCAN": 25, "HISS": 26, "r²SCAN": 17}, "Huang_Rhys_factor": {"HSE06": 31.0, "DD-r²SCAN": 39.0, "HISS": 44.0, "r²SCAN": 25.0}}, {"charge": 0, "net_spin_μB": 0, "structure_in_HSE06": "One O lies between the sites, with 1 O at 1.45 Å, 2 Lu at 2.24 to 2.40 Å and 1 Hf at 2.41 Å. One Lu lies on a 7-fold site of Hf, with 7 O at 2.14 to 2.40 Å. One Lu lies on a 7-fold site of Hf, with 7 O at 2.14 to 2.28 Å. A 3-fold site of O is empty, 1.44 Å from the O, 2.09 Å from the Lu and 2.20 Å from the Lu.", "relaxation_energy_eV": {"HSE06": 1.29, "DD-r²SCAN": 1.38, "HISS": 1.47, "r²SCAN": 0.82}, "phonon_energy_meV": {"HSE06": 27, "DD-r²SCAN": 27, "HISS": 28, "r²SCAN": 24}, "Huang_Rhys_factor": {"HSE06": 41.0, "DD-r²SCAN": 44.0, "HISS": 46.0, "r²SCAN": 25.0}}], "electron_capture": {"reaction": "Lu_Hf–Lu_Hf(+1) + e⁻ → Lu_Hf–Lu_Hf(0)", "centre": "attractive", "energy_released_eV": {"HSE06": 5.25, "DD-r²SCAN": 5.63, "HISS": 5.59, "r²SCAN": 4.65}, "barrier_rests_on_an_extended_curve_in": "r²SCAN", "barrier_on_the_curves_eV": {"HSE06": "over 2.5", "DD-r²SCAN": "over 2.5", "HISS": "over 2.5", "r²SCAN": "over 2.5"}, "Marcus's_barrier_eV": {"HSE06": "over 2.5", "DD-r²SCAN": "over 2.5", "HISS": "over 2.5", "r²SCAN": "over 2.5"}, "emitted_light_eV": {"HSE06": 3.96, "DD-r²SCAN": 4.25, "HISS": 4.12, "r²SCAN": 3.83}, "its_width_at_0_K_eV": {"HSE06": 0.53, "DD-r²SCAN": 0.54, "HISS": 0.55, "r²SCAN": 0.46}, "doubts_on_the_cross_section": "In HSE06 the capture releases over three times its relaxation energy, where one vibration gives far too little, and other routes usually take over. An attractive centre often captures much faster through its hydrogen-like states.", "direct_multiphonon_cross_section_at_300_K_cm²": {"HSE06": "under 1e-24", "DD-r²SCAN": "under 1e-24", "HISS": "under 1e-24", "r²SCAN": "under 1e-24"}, "in_HSE06": {"coupling_eV_per_u½Å": 0.0063, "coupling_taken_at": "Lu_Hf–Lu_Hf(+1)", "Sommerfeld_factor_at_300_K": 10.0}}, "hole_capture": {"reaction": "Lu_Hf–Lu_Hf(0) + h⁺ → Lu_Hf–Lu_Hf(+1)", "centre": "neutral", "energy_released_eV": {"HSE06": 0.47, "DD-r²SCAN": 0.95, "HISS": 0.99, "r²SCAN": -0.06}, "barrier_rests_on_an_extended_curve_in": "HSE06, DD-r²SCAN, HISS and r²SCAN", "barrier_on_the_curves_eV": {"HSE06": 0.08, "DD-r²SCAN": 0.01, "HISS": 0.03}, "Marcus's_barrier_eV": {"HSE06": 0.09, "DD-r²SCAN": 0.02, "HISS": 0.03, "r²SCAN": 0.21}, "absorbed_light_that_frees_the_carrier_eV": {"HSE06": 1.75, "DD-r²SCAN": 2.33, "HISS": 2.46, "r²SCAN": 0.75}, "doubts_on_the_cross_section": "A value over 1.4e-14 cm² passes what s-wave scattering allows at 300 K, so it only shows that the capture is very fast.", "direct_multiphonon_cross_section_at_300_K_cm²": {"HSE06": 5.1e-15, "DD-r²SCAN": 5.5e-14, "HISS": 2.9e-14, "r²SCAN": 2e-17}, "its_range_among_the_hybrids_in_decades": 1.0, "in_HSE06": {"coupling_eV_per_u½Å": 0.043, "coupling_taken_at": "Lu_Hf–Lu_Hf(+1)", "Sommerfeld_factor_at_300_K": 1.0, "coefficient_at_300_K_cm³_per_s": 3.4e-08, "cross_section_cm²": {"150 K": 2.7e-15, "450 K": 7.2e-15}, "its_activation_energy_near_300_K_eV": 0.02}}, "agreement_between_methods": {"the_level_lies": {"in the gap's lower half": "HSE06, DD-r²SCAN and HISS", "outside the gap": "r²SCAN"}, "the_lower_barrier_on_the_curves_is": {"the hole's": "HSE06, DD-r²SCAN, HISS and r²SCAN"}, "the_electron's_capture_is": {"inverted": "HSE06, DD-r²SCAN, HISS and r²SCAN"}, "the_hole's_capture_is": {"not inverted": "HSE06, DD-r²SCAN, HISS and r²SCAN"}, "range_of_λ_among_the_hybrids_as_percent_of_its_mean": 22}, "atoms_in_HSE06": {"orbital_that_takes_the_carrier": "By Löwdin's projections at x = 0.5 and one k-point, which can make like atoms differ, it has 56% on O10 (mostly p), 8% on O1 (mostly p) and 8% on O13 (mostly p), and 4% on the half of the atoms that is furthest from the defect.", "bonds_and_near_distances_that_change_most_Å_from_+1_to_0": ["Hf1–O1 2.658 → 2.412", "Hf2–O10 2.212 → 2.082", "Hf3–O10 2.121 → 1.995", "Hf3–O14 2.092 → 2.188", "O10–Lu1 2.231 → 2.141", "O9–Lu1 2.225 → 2.312"], "columns": "atom | place at x = 0, in Å from the defect's middle | move to x = 1, in Å | moments at x = 0 and 1, in μB | Bader charges likewise", "nearest_atoms": ["O1 | 0.25 0.34 -0.66 | 0.08 -0.04 -0.20 | 0.08 0.00 | -0.69 -0.72", "Lu1 | -1.73 1.11 0.24 | 0.09 0.06 -0.06 | 0.01 0.00 | 2.23 2.23", "Lu2 | 1.36 -1.55 -0.14 | 0.01 -0.01 -0.01 | 0.01 0.00 | 2.22 2.22", "O2 | 0.29 -0.44 -1.86 | 0.09 -0.18 -0.12 | 0.03 0.00 | -0.76 -0.78", "O3 | -0.56 -2.45 -0.44 | -0.01 0.01 0.01 | 0.00 0.00 | -1.38 -1.38", "O4 | 2.02 -2.96 1.33 | 0.00 0.00 0.00 | 0.00 0.00 | -1.41 -1.41", "O5 | -2.39 -0.38 -1.19 | 0.03 0.01 -0.02 | 0.00 0.00 | -1.40 -1.40", "O6 | 2.43 -2.99 -1.38 | 0.01 -0.02 0.00 | 0.00 0.00 | -1.41 -1.41", "O7 | -3.23 2.33 1.30 | 0.02 -0.01 -0.01 | 0.00 0.00 | -1.41 -1.41", "O8 | -0.78 1.79 2.12 | 0.00 -0.02 0.02 | 0.01 0.00 | -1.37 -1.38", "O9 | -2.75 -0.42 1.50 | 0.03 0.01 -0.02 | 0.00 0.00 | -1.41 -1.41", "O10 | -0.36 2.73 -0.43 | -0.08 0.09 0.00 | 0.72 0.00 | -0.87 -1.35", "O11 | -2.73 2.26 -1.40 | -0.04 0.00 -0.01 | 0.00 0.00 | -1.41 -1.41", "O12 | 2.27 -0.31 1.49 | -0.01 -0.01 0.00 | 0.00 0.00 | -1.42 -1.43", "Hf1 | 1.79 0.85 -2.76 | -0.04 -0.01 0.03 | 0.00 0.00 | 2.78 2.77", "Hf2 | -1.18 3.38 -2.38 | 0.03 -0.03 0.07 | 0.00 0.00 | 2.77 2.77", "Hf3 | 1.42 3.85 -0.16 | -0.14 -0.05 -0.01 | 0.00 0.00 | 2.76 2.76", "O13 | 0.08 5.19 0.57 | 0.04 0.13 -0.02 | 0.06 0.00 | -1.33 -1.36", "O14 | 2.91 4.95 -1.13 | -0.03 -0.02 0.00 | 0.00 0.00 | -1.40 -1.41"]}, "curves_in_HSE06": {"columns": "x | Q in u½Å | the cell's energy in eV above its own minimum, of Lu_Hf–Lu_Hf(+1) | of Lu_Hf–Lu_Hf(0). Brackets mark a point that the curve leaves out, as one charge's electrons are changing their state there or before it, and a dash one that wasn't obtained.", "points": ["-1.67 | -5.96 | 2.601 | 6.691", "-1.24 | -4.40 | 1.404 | 4.753", "-0.82 | -2.92 | 0.607 | 3.196", "-0.41 | -1.48 | 0.152 | 1.965", "0.00 | 0.00 | 0.000 | 1.002", "0.25 | 0.89 | 0.052 | 0.572", "0.50 | 1.78 | 0.198 | 0.258", "0.75 | 2.67 | 0.402 | 0.066", "1.00 | 3.56 | (0.517) | 0.000", "1.37 | 4.87 | (0.659) | 0.148", "1.73 | 6.17 | (1.095) | 0.613", "2.09 | 7.46 | (1.865) | 1.416", "2.46 | 8.76 | (3.035) | 2.621"]}, "host_crystal": {"primitive_cell_Å": ["5.1136 0.0000 -0.0068", "0.0000 5.1816 0.0000", "-0.8647 0.0000 5.2237"], "supercell_matrix": [[-1, 2, -1], [1, 2, 1], [2, -1, -1]], "nearest_image_Å": 12.4, "means_over_directions_in_r²SCAN": {"optical_permittivity": 4.55, "static_permittivity": 17.6, "mean_longitudinal_optical_phonon_meV": 83}, "masses_of_one_band_and_valley_in_HSE06": {"electron": {"density_of_states": 1.6, "harmonic_mean": 1.3}, "hole": {"density_of_states": 3.1, "harmonic_mean": 2.7}}}, "notes_on_the_results": {"notes_with_values_in_HSE06_unless_they_name_another_method": ["In HISS the carrier changes its orbital on the defect between the minima. The curves keep to one orbital, so barriers beyond that change are less sure.", "In r²SCAN the level lies outside the gap, so one of the two charges would give up its carrier to a band.", "With no defect, this host traps two holes in HSE06 as an O–O bond, and this level is little deeper than that, if at all. "]}, "run_times": ["HSE06 relaxation and search for lower electronic states in our DFT code, 3 runs (144 atoms): 30 to 45 s each on one H100.", "HSE06 in our DFT code: both charges' relaxations, the points of both curves, and the searches for lower electronic states (144 atoms): 251 s on one H100.", "HSE06 relaxation of the perfect supercell, and band edges in the primitive cell, in our DFT code (144 atoms): 19 s on one H200.", "HSE06 electron–phonon couplings with the band edges in our DFT code (144 atoms): 120 s on one H100.", "DD-r²SCAN in our DFT code: both charges' relaxations, the points of both curves, and the searches for lower electronic states (144 atoms): 375 s on one H100.", "DD-r²SCAN relaxation of the perfect supercell, and band edges in the primitive cell, in our DFT code (144 atoms): 17 s on one H200.", "HISS in our DFT code: both charges' relaxations, the points of both curves, and the searches for lower electronic states (144 atoms): 338 s on one H100.", "HISS relaxation of the perfect supercell, and band edges in the primitive cell, in our DFT code (144 atoms): 49 s on one H200.", "r²SCAN in our DFT code: both charges' relaxations, the points of both curves, and the searches for lower electronic states (144 atoms): 1,579 s on 32 vCPUs (AMD EPYC 9755).", "r²SCAN relaxation of the perfect supercell, and band edges in the primitive cell, in our DFT code (144 atoms): 20 s on 32 vCPUs (AMD EPYC)."]}